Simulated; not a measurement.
{"formula": "Y2RuZn", "space_group": "P4/mmm", "property": "Bader charges", "method": {"name": "r²SCAN, with Bader's analysis of the density", "program": "our DFT code", "known_error": "In our tests on over 100 crystals, our DFT code's and VASP's mean charges of an element differed by 0.01 e in the median, and by about 0.3 e at most, in perchlorates, where our DFT code's match a calculation with all the electrons."}, "notes": ["A Bader charge is not an oxidation state: in a salt it's usually smaller, and in an alloy it also counts how the atoms share the space.", "Our own script averages the atoms' charges, and gives any maximum of the density on a bond between two like atoms of a non-metal or metalloid to those atoms.", "Electrons between the atoms, as in an electride, count as an atom's unless the density has a maximum there."], "values": {"mean_charges_e": {"Y": 1.5, "Ru": -1.85, "Zn": -1.16}, "mean_basin_volumes_Å3": {"Y": 15.7, "Ru": 28.6, "Zn": 23.3}}, "structure": {"cell": {"a": 4.877, "c": 3.505}, "sites": [["Y", "2e", 0, 0.5, 0.5], ["Ru", "1a", 0, 0, 0], ["Zn", "1c", 0.5, 0.5, 0]], "relaxed_in": "r²SCAN", "starting_structure": "a calculated one from the Open Quantum Materials Database"}, "ground_state": {"method": "r²SCAN", "program": "our DFT code", "energy_above_hull_meV_per_atom": 45, "magnetic_order": "none"}, "notes_on_the_results": {"notes": ["The remaining notes are on the crystal's structure and ground state.", "The crystal lies 45 meV per atom above another structure of this formula, one from OQMD in space group P4/mmm too but with its atoms arranged differently."]}, "run_times": {"this_property": ["Our DFT code, r²SCAN single point with Bader charges (4 atoms, 2,560 k-points): 11 s on 4 vCPUs (AMD EPYC)."]}}